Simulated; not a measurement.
{"formula": "ScNpTiO6", "space_group": "P4_2nm", "property": "magnetic ground state among collinear orders", "method": {"name": "r²SCAN", "program": "dft", "known_error": "On compounds of Ce, Yb and the actinides in our tests, it told rightly whether a magnet has a net moment or is an antiferromagnet in 29 of 41, and gave moments to 30 of 43 that have no magnetic order."}, "notes": ["The moments are spins alone, and a site's is that within a sphere whose radius is about 0.4 of its atom's shortest bond.", "A label such as O2 counts that element's sites, in the structure's order.", "The values with spin–orbit coupling rest on a further run, with no atom moved and the spins started along c. All the others leave it out. A small change in an actinide's spin doesn't show that the coupling matters little.", "A partly filled 5f shell has several states in r²SCAN, and a calculation can end in one that is up to 0.1 eV per atom above the lowest, with another gap and another ranking of the magnetic orders.", "The moments on neptunium are the spins alone, without the orbital moment, which opposes the spin and is usually as large or larger. The real moments on neptunium, and their order, may be quite different, or they may vanish.", "r²SCAN puts the filled 5f levels of neptunium too high and the empty ones too low, so the real gap may be much wider than r²SCAN's, as it was by 1.5 to 2 eV in our tests of three dioxides.", "With spin–orbit coupling a gap in r²SCAN is usually too narrow, so it needn't be nearer the real one than the gap without."], "caution": "Some of these results are doubtful; see the notes after them.", "values": {"magnetic_order": "ferromagnetic", "kind_of_order_is_decided_in_this_method": true, "net_moment_μB_per_formula_unit": 2.0, "magnetisation_T": 0.21, "site_moments_μB": {"Np": 1.81, "O2": -0.05, "O3": -0.05}, "with_spin_orbit": {"sizes_of_spin_moments_μB": {"Np": 1.7}, "net_spin_moment_μB_per_formula_unit": 1.9}, "without_it_on_the_same_k_points": {"sizes_of_spin_moments_μB": {"Np": 1.81}, "net_spin_moment_μB_per_formula_unit": 2.0}, "list_of_orders": [{"order": "parallel spins", "energy_meV_per_magnetic_atom": 0}, {"order": "spins opposed in all of the Np–Np pairs at 4.84 Å and half at 5.87 Å", "energy_meV_per_magnetic_atom": 0.7}, {"order": "spins opposed in none of the Np–Np pairs at 4.84 Å and half at 5.87 Å", "energy_meV_per_magnetic_atom": 0.9}, {"order": "spins opposed in half of the Np–Np pairs at 4.84 Å and half at 5.87 Å", "energy_meV_per_magnetic_atom": 1.1}]}, "structure": {"cell": {"a": 4.844, "c": 9.526}, "sites": [["Sc", "2a", 0, 0, 0], ["Np", "2a", 0, 0, 0.3372], ["Ti", "2a", 0, 0, 0.6758], ["O", "4c", 0.1821, 0.1821, 0.8255], ["O", "4c", 0.1882, 0.1882, 0.5124], ["O", "4c", 0.2026, 0.2026, 0.1692]], "relaxed_in": "r²SCAN", "starting_structure": "a calculated one from the Alexandria database"}, "ground_state": {"method": "r²SCAN", "program": "dft", "energy_above_hull_meV_per_atom": null}, "notes_on_the_results": {"notes": ["By their coarse meshes of k-points, the list's energies can be several meV off.", "This is the lowest state found from eight collinear starts. The list's distances and energies, per Np, are from rougher runs with fewer k-points, on the structure relaxed from parallel spins. With the full k-points, and relaxed only where that promised a gain, the best other state of short period lies 1.0 meV per Np higher. An order that turns over less often, as with two layers up and two down, or unevenly, as with one spin in four, lies closer to parallel spins, at +0.7 meV per Np with the full k-points, but isn't counted as the best other state. At least one more order whose period is longer than the shortest in its direction lies closer too, and isn't counted either. The list leaves out further states, from +1.8 up.", "A run with spin–orbit coupling can settle in several states, so it was started both afresh and from the saved density of a run without the coupling. The start from the density gives the values with the coupling, since it ended 32 meV per Np atom below the fresh start, which had a gap of 0.71 eV. These starts can't rule out a still lower state. Each run that read the density was on the DFT code, and its time includes a repeat of the run that saved it."]}}